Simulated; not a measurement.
{"formula": "Ni8GeSi7", "space_group": "P-1", "property": "a calculation that gave no result", "of": {"calculation": "a search for hops in a learned potential", "settings": {"ion": "Ni", "by": "interstitial"}}, "method": {"name": "a search for hops in a learned potential, for the crystal as relaxed in r²SCAN", "program": "UPET 0.3.1, and the DFT code"}, "structure": {"cell": {"a": 7.595, "b": 7.601, "c": 8.454, "alpha": 114.23, "beta": 114.23, "gamma": 94.96}, "sites": [["Ni", "2i", 0.0291, 0.3311, 0.3689], ["Ni", "2i", 0.0925, 0.2785, 0.8823], ["Ni", "2i", 0.164, 0.9787, 0.6308], ["Ni", "2i", 0.2211, 0.9097, 0.1235], ["Ni", "2i", 0.2841, 0.593, 0.8788], ["Ni", "2i", 0.343, 0.5288, 0.375], ["Ni", "2i", 0.4124, 0.2215, 0.1267], ["Ni", "2i", 0.4712, 0.161, 0.625], ["Ge", "2i", 0.0529, 0.6401, 0.3746], ["Si", "2i", 0.1126, 0.1919, 0.1249], ["Si", "2i", 0.1389, 0.0536, 0.3737], ["Si", "2i", 0.1954, 0.611, 0.1238], ["Si", "2i", 0.3077, 0.8912, 0.8758], ["Si", "2i", 0.3594, 0.4432, 0.6238], ["Si", "2i", 0.3886, 0.3074, 0.8754], ["Si", "2i", 0.447, 0.8625, 0.6262]], "relaxed_in": "r²SCAN", "starting_structure": "an ordered model of a disordered alloy, made by putting other elements into a structure from the Materials Project or the Crystallography Open Database and relaxing it with the learned potential PET-OMat"}, "ground_state": {"method": "r²SCAN", "program": "dft", "energy_above_hull_meV_per_atom": 12, "magnetic_order": "none"}, "notes_on_the_results": {"notes": ["No barrier is given for interstitial Ni in all three directions, since the search in the learned potential failed to reach the saddle of a hop that may decide the barrier, and a second search, in PET-OMat, gave no sound path either. So DFT had no sound path to calculate. The search ran in the learned potential PET-MAD, in a supercell of 64 atoms that repeats every 8.7 Å, with the crystal's lattice held. The interstitial and its saddles were then relaxed again in a cell of 256 atoms (15.2 Å), whose energies are given. The interstitial can rest in several forms. Form A is at (0.49, 0.08, 0.87), with 4 Si at 2.14 Å and 6 Ni at 2.32 to 2.50 Å. Form B, which is 0.01 eV higher, is at (0.42, 0.51, 0.13), with 4 Si at 2.14 Å and 6 Ni at 2.32 to 2.48 Å. Form C, which is 0.02 eV higher, is at (0.33, 0.24, 0.38), with 4 Si at 2.13 Å and 6 Ni at 2.32 to 2.48 Å. Form D, which is 0.10 eV higher, is at (0.92, 0.01, 0.12), with 4 Si at 2.13 Å and 6 Ni at 2.31 to 2.50 Å. Form E, which is 0.11 eV higher, is at (0.25, 0.83, 0.38), with 3 Si at 2.13 Å, 1 Ge at 2.20 Å and 6 Ni at 2.31 to 2.52 Å. Form F, which is 0.12 eV higher, is at (0.74, 0.33, 0.37), with 3 Si at 2.14 Å, 1 Ge at 2.18 Å and 6 Ni at 2.34 to 2.54 Å. Form G, which is 0.15 eV higher, is at (0.01, 0.42, 0.12), with 3 Si at 2.14 Å, 1 Ge at 2.18 Å and 6 Ni at 2.34 to 2.52 Å. Form H, which is 0.23 eV higher, is at (0.17, 0.26, 0.62), with 3 Si at 2.13 Å, 1 Ge at 2.17 Å and 6 Ni at 2.30 to 2.50 Å. Energies are counted from the interstitial's lowest form. The interstitial's lowest hops are one from form D to form G, in which 2 atoms move, but not in step, by 2.24 and 2.14 Å, with its saddle at 1.61 eV; one from form A to form H, in which 2 atoms move, but not in step, by 2.27 and 2.13 Å, at 1.70 eV; one from form D to form F, in which 2 atoms move, but not in step, by 2.26 and 2.21 Å, at 1.78 eV; one from form B to form F, in which 2 atoms move, but not in step, by 2.28 and 2.17 Å, at 1.80 eV; one from form C to form E, in which 2 atoms move, but not in step, by 2.31 and 2.14 Å, at 1.81 eV. Of 80 candidate hops, 64 were followed to a saddle, and 2 of those proved to be several hops in a row. As the potential relaxes them, without DFT, the hops that it followed to a saddle cross the crystal in all three directions at 1.95 eV, which is at best an upper limit. That figure doesn't count as a value. Halfway along, and roughly relaxed by the potential in the smaller cell, 5 hops whose saddles weren't reached lie at 0.41 eV, 0.54 eV, 0.65 eV, 2.47 eV and 2.48 eV. The search broke down there, so that is no result. 3 of their bands had their highest images at 3.49 eV, 46.84 eV and 13.17 eV when given up, which is no result either. The search was then repeated with PET-OMat as the potential. As the potential relaxes them, without DFT, the hops that it followed to a saddle cross the crystal in all three directions at 1.87 eV, which is at best an upper limit. That figure doesn't count as a value. Halfway along, and roughly relaxed by the potential in the smaller cell, 3 hops whose saddles weren't reached lie at 0.74 eV, 2.32 eV and 2.34 eV. The search broke down there, so that is no result. Their bands had their highest images at 3.80 eV, 1.95 eV and 13.88 eV when given up, which is no result either. Every barrier, place, length and energy here, but the perfect crystal's, comes from structures that the learned potential relaxed and DFT didn't. Fixed settings of the search for hops, unless a run says otherwise: BFGS relaxes the defect's forms to 0.015 eV/Å or for 150 steps, whichever comes first. Each hop is first relaxed halfway along, in up to 5 of the roomiest ways past the atoms in between. Only hops that may bear on a barrier, and a few more, get a band, by one of those ways. Another way gets one only if its middle lies below that band's top, so a lower way can be missed. A band starts with 5 to 9 images between its ends, and has springs of 1 eV/Å² and the improved tangent. FIRE moves it to 0.3 eV/Å or for 25 steps, and then, with its top image climbing and looser limits for the others, to 0.04 eV/Å or for 80 steps. A band that passes a resting place is split there. A top image that hasn't settled is then moved on its own, by BFGS. A hop is given up if its ends relax to other places, if over 0.12 eV/Å is left on its top image, or if an atom jumps over 2.2 Å between images. In a larger cell BFGS relaxes each form and saddle to 0.01 eV/Å or for 110 steps, with a saddle kept from moving along its unstable mode, or along its band if none is found. It counts as lost there if its fastest atom's distance to one of its 4 nearest neighbours changes by over 0.3 Å. Any band still running 120 minutes into the search is stopped, and so is any relaxation at 180 minutes. Fixed settings of the denser bands in PET-MAD: up to 12 hops that still have no saddle, and may decide the easiest path or the barrier that was asked for, get such bands from two starts, and keep the lower. Those have 7 to 35 images between their ends, whatever number the run has set, and springs of 5 eV/Å². FIRE moves them whole for up to 250 steps, and only then do their top images climb, by BFGS. They are given up 220 minutes into the search, and in this potential the search's other two limits on time are 180 minutes longer than usual. Within one search, any second potential only recalculates the energies, with no atom moved, and its figures aren't given here."]}, "run_times": {"this_calculation": ["The learned potential PET-MAD, relaxations and nudged elastic bands for an interstitial's hops, then single points of the smaller cell in PET-OMat (65 atoms, at least 64 paths, minima and saddles relaxed again with 257 atoms): 4.5 h on 16 vCPUs (AMD EPYC).", "The learned potential PET-OMat, relaxations and nudged elastic bands for an interstitial's hops, then single points of the smaller cell in PET-MAD (65 atoms, at least 64 paths, minima and saddles relaxed again with 257 atoms): 4.2 h on 16 vCPUs (AMD EPYC).", "Together these used 139 vCPU-hours."]}}